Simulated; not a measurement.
{"material": "P6₃/mmc Ti₂AlC(0001) on R-3m Sb(0001)", "family": "joints between two conductors", "design": {"substrate": "Sb", "film": "Ti2AlC", "fit": 1}, "method": "One abrupt interface between two stoichiometric slabs in vacuum, at 0 K, with the film strained to the substrate. Indices are on the axes of each space group's standard setting. Each crystal was relaxed beforehand in r²SCAN+rVV10 in VASP. The learned potential PET-MAD ranked its faces and endings, and with D3 chose the arrangement, and but for magnetic metals and some other magnets set the film's thinning and inner displacements and each slab's far face, which DFT holds as they are. r²SCAN+rVV10 in our DFT code (PAW, 480 eV, dipole correction) relaxed up to 6 Å on each side of the interface, and the same atoms of each slab alone, for up to three pairs of endings. The values are those of the pair with the highest work of separation less the cost of its two cuts, which is the potential's less what the bare slabs gain in DFT.", "check_against_measurements": {"summary": "The works were compared with published values for 30 pairs. The 6 pairs of solid elements, whose values rest on estimated surface energies, were 0.27 J/m² off (root mean square), but the 24 of a metal on a carbide, nitride or boride, mostly measured as liquid drops and then raised by 28% (the median by which the solid metals' calculated surface energies exceed their liquids' measured surface tensions), were 1.3 J/m² too high on average, and their differences hardly beat predicting none (1.15 against 1.26 J/m²). The work functions of 41 faces, nearly all of elements, were 0.31 eV off, and 0.11 eV too low on average. Works between other compounds, and the distance, are unchecked. About a fifth of the library was added after this comparison: most of its magnets, ordered alloys and semimetals, every crystal of over 24 atoms, and those with Pr, Nd or a noble gas.", "properties": {"work of separation": {"bar": "missed, with an error in a change of 1.18 J/m², against a bar of 0.45 and 1.44 for predicting no change", "least_change_taken_as_resolved": "1.45 J/m²"}, "contact potential": {"bar": "missed, with an error in a change of 0.41 eV, against a bar of 0.30 and 0.82 for predicting no change", "least_change_taken_as_resolved": "0.45 eV"}}}, "warnings": ["Nothing tests how far the two crystals would react in time, or whether this interface could be grown. Other faces, endings or oxygen contents can give very different values."], "caution": "Some of these results are doubtful; see the notes after them.", "substrate": {"formula": "Sb", "space_group": "R-3m", "lattice_lengths_A": [4.33, 4.33, 11.337], "face": "(0001)", "cells_in_the_ending": 1, "outer_planes_before_relaxing": "Sb, Sb at 1.5 Å", "bare_work_function_eV": 4.27}, "film": {"formula": "Ti2AlC", "space_group": "P6_3/mmc", "lattice_lengths_A": [3.052, 3.052, 13.682], "face": "(0001)", "cells_in_the_ending": 1, "outer_planes_before_relaxing": "Ti, C at 1.1 Å, Ti at 2.3 Å", "on_the_relaxed_bare_face": "each element's outermost atom lies at a depth of 0.0 Å for Ti, 1.0 Å for C and 4.4 Å for Al", "note": "The lattice lengths are the unstrained crystal's, and the bare levels the strained film's.", "bare_work_function_eV": 4.57}, "fit": "13 cells of Ti₂AlC(0001) on 7 of Sb(0001), with [2-750] along [41-50], in 113.6 Å² and 160 atoms; the film is strained by +4.1% and +4.1% in the plane and −2.1% along its normal", "values": {"work_of_separation_J_per_m2": 2.41, "shortest_distance_across_A": 2.69, "contact_potential_eV": 0.3}, "standard_errors": {}, "definitions": {"work_of_separation_J_per_m2": "The energy to part the interface into two relaxed slabs, with the film still strained.", "shortest_distance_across_A": "The shortest distance between an atom of the substrate and one of the film.", "contact_potential_eV": "The film's work function less the substrate's, on the bare faces that join."}, "search": ["the learned potential PET-MAD, with D3's dispersion, relaxed 32 placings of 2 pairs of endings, and has a work of separation of 2.71 J/m² for this one", "Sb ends, before relaxing and in one cell of its face, in Sb, Sb at 1.5 Å", "Ti₂AlC ends, before relaxing and in one cell of its face, in Ti, C at 1.1 Å, Ti at 2.3 Å"], "other_endings": ["in the same DFT with Ti₂AlC ending in Al, Ti at 2.3 Å, which ranks 1.44 J/m² behind: contact potential +0.10 eV and work of separation 0.96 J/m², with a bare work function of 4.38 eV for Ti₂AlC and Al–Sb nearest across (its joined cell's furthest atom, of Sb, moved 0.51 Å)"], "bonding": "shortest distance across 2.69 Å (Ti–Sb, the film's atom first); contacts within 1.17 times their covalent radii and 0.7 Å of both atoms' shortest: Ti–Sb 21.1 per nm² at 2.69–3.33 Å", "structure": {"cell_A": [[-2.165, 11.249, 0.0], [-8.659, -7.499, 0.0], [0.0, 0.0, 40.32]], "symbols": "Sb Sb Sb Sb Sb Sb Sb Sb Sb Sb Sb Sb Sb Sb Sb Sb Sb Sb Sb Sb Sb Sb Sb Sb Sb Sb Sb Sb Sb Sb Sb Sb Sb Sb Sb Sb Sb Sb Sb Sb Sb Sb Sb Sb Sb Sb Sb Sb Sb Sb Sb Sb Sb Sb Sb Sb Al Ti C Ti Al Ti C Ti Al Ti C Ti Al Ti C Ti Al Ti C Ti Al Ti C Ti Al Ti C Ti Al Ti C Ti Al Ti C Ti Al Ti C Ti Al Ti C Ti Al Ti C Ti Al Ti C Ti Al Ti C Ti Al Ti C Ti Al Ti C Ti Al Ti C Ti Al Ti C Ti Al Ti C Ti Al Ti C Ti Al Ti C Ti Al Ti C Ti Al Ti C Ti Al Ti C Ti Al Ti C Ti Al Ti C Ti", "substrate_atoms": 56, "positions_from_the_learned_potential_A": [[-6.49, -3.74, 7.05], [-4.33, -2.49, 8.55], [-6.49, -1.25, 10.87], [-4.33, -0.0, 12.36], [-4.33, -2.5, 14.62], [-6.52, -1.28, 16.15], [-6.45, -3.79, 18.2], [-4.34, -2.51, 19.79], [-8.66, 0.01, 7.05], [-6.49, 1.25, 8.55], [-8.65, 2.5, 10.87], [-6.49, 3.75, 12.36], [-6.49, 1.25, 14.62], [-8.66, 2.5, 16.14], [-8.62, 0.05, 18.14], [-6.55, 1.3, 19.85], [-4.33, 0.01, 7.05], [-2.16, 1.25, 8.55], [-4.32, 2.5, 10.87], [-2.16, 3.75, 12.36], [-2.16, 1.25, 14.62], [-4.37, 2.49, 16.16], [-4.4, -0.02, 18.21], [-2.18, 0.56, 19.97], [-6.49, 3.75, 7.05], [-4.33, 5.0, 8.55], [-6.49, 6.25, 10.87], [-4.33, 7.5, 12.36], [-4.33, 5.0, 14.62], [-6.47, 6.24, 16.15], [-6.56, 3.77, 18.13], [-4.91, 5.35, 19.97], [-8.66, -7.49, 7.05], [-8.66, 5.0, 8.55], [-8.65, -5.0, 10.87], [-6.49, -3.75, 12.36], [-8.66, 5.0, 14.62], [-8.64, -5.03, 16.15], [-2.15, 11.19, 18.13], [-8.68, 4.94, 19.84], [-2.16, 3.75, 7.05], [-8.66, -2.49, 8.55], [-2.16, 6.25, 10.87], [-8.66, -0.0, 12.36], [-8.66, -2.5, 14.62], [-2.15, 6.28, 16.15], [-2.16, 3.74, 19.86], [-8.06, -2.17, 19.98], [-4.33, 7.5, 7.05], [-2.16, 8.75, 8.55], [-2.16, -1.25, 10.87], [-2.16, 11.25, 12.36], [-2.16, 8.75, 14.62], [-2.19, -1.22, 16.15], [-4.32, 7.56, 18.2], [-2.12, 8.76, 19.85], [-1.99, 5.57, 33.27], [-3.66, 4.8, 31.09], [-3.5, 6.62, 29.96], [-2.0, 5.56, 28.84], [-3.67, 4.8, 26.63], [-2.0, 5.59, 24.46], [-3.49, 6.62, 23.28], [-3.62, 4.75, 22.27], [-3.82, 2.97, 33.27], [-5.5, 2.2, 31.09], [-5.33, 4.03, 29.96], [-3.83, 2.97, 28.84], [-5.5, 2.2, 26.63], [-3.85, 2.96, 24.46], [-5.33, 4.03, 23.32], [-5.5, 2.22, 22.24], [-0.66, 2.68, 33.27], [-2.33, 1.91, 31.09], [-2.17, 3.74, 29.96], [-0.67, 2.68, 28.84], [-2.33, 1.91, 26.63], [-0.65, 2.67, 24.46], [-2.17, 3.74, 23.44], [-2.32, 1.97, 22.27], [-5.66, 0.37, 33.27], [-7.33, -0.4, 31.09], [-7.16, 1.43, 29.96], [-5.66, 0.37, 28.84], [-7.33, -0.4, 26.63], [-5.66, 0.35, 24.4], [-7.16, 1.44, 23.31], [-7.34, -0.4, 22.2], [-2.49, 0.09, 33.27], [-4.16, -0.68, 31.09], [-4.0, 1.14, 29.96], [-2.5, 0.08, 28.84], [-4.16, -0.69, 26.63], [-2.51, 0.07, 24.41], [-4.0, 1.14, 23.28], [-4.12, -0.67, 22.14], [-10.15, 3.55, 33.27], [-3.16, 10.28, 31.09], [-0.83, 0.85, 29.96], [-10.16, 3.54, 28.84], [-3.17, 10.28, 26.63], [-10.16, 3.53, 24.42], [-0.84, 0.85, 23.32], [-3.16, 10.29, 22.19], [-7.49, -2.22, 33.27], [-9.16, -2.99, 31.09], [-8.99, -1.17, 29.96], [-7.5, -2.22, 28.84], [-9.16, -2.99, 26.63], [-7.48, -2.23, 24.41], [-8.99, -1.17, 23.32], [-9.22, -3.01, 22.27], [-4.32, -2.51, 33.27], [-6.0, -3.28, 31.09], [-5.83, -1.45, 29.96], [-4.33, -2.51, 28.84], [-6.0, -3.28, 26.63], [-4.33, -2.51, 24.37], [-5.82, -1.45, 23.23], [-6.03, -3.25, 22.14], [-3.33, 8.45, 33.27], [-5.0, 7.68, 31.09], [-2.67, -1.74, 29.96], [-3.33, 8.45, 28.84], [-5.0, 7.68, 26.63], [-3.35, 8.45, 24.4], [-2.67, -1.75, 23.23], [-5.01, 7.64, 22.14], [-8.82, 0.66, 33.27], [-1.83, 7.39, 31.09], [-10.33, 1.72, 29.96], [-8.83, 0.66, 28.84], [-1.83, 7.39, 26.63], [-8.82, 0.66, 24.42], [-10.32, 1.71, 23.31], [-1.81, 7.39, 22.24], [-6.16, -5.11, 33.27], [-7.83, -5.88, 31.09], [-7.66, -4.05, 29.96], [-6.16, -5.11, 28.84], [-7.83, -5.88, 26.63], [-6.15, -5.09, 24.4], [-7.66, -4.05, 23.28], [-7.84, -5.89, 22.24], [-5.16, 5.85, 33.27], [-6.83, 5.08, 31.09], [-6.66, 6.91, 29.96], [-5.16, 5.85, 28.84], [-6.83, 5.08, 26.63], [-5.17, 5.87, 24.41], [-6.67, 6.91, 23.23], [-6.82, 5.08, 22.19], [-6.99, 3.26, 33.27], [-8.66, 2.49, 31.09], [-8.49, 4.32, 29.96], [-7.0, 3.26, 28.84], [-8.66, 2.49, 26.63], [-7.01, 3.26, 24.42], [-8.5, 4.31, 23.31], [-8.66, 2.49, 22.18]], "relaxed_positions_A": [[-6.49, -3.74, 7.05], [-4.33, -2.49, 8.55], [-6.49, -1.25, 10.87], [-4.33, 0.0, 12.36], [-4.33, -2.5, 14.62], [-6.51, -1.29, 16.2], [-6.46, -3.81, 18.25], [-4.34, -2.5, 19.77], [-8.66, 0.01, 7.05], [-6.49, 1.25, 8.55], [-8.65, 2.5, 10.87], [-6.49, 3.75, 12.36], [-6.49, 1.25, 14.62], [-8.66, 2.5, 16.16], [-8.6, 0.02, 18.16], [-6.6, 1.32, 19.9], [-4.33, 0.01, 7.05], [-2.16, 1.25, 8.55], [-4.32, 2.5, 10.87], [-2.16, 3.75, 12.36], [-2.16, 1.25, 14.62], [-4.38, 2.51, 16.16], [-4.37, -0.01, 18.26], [-2.16, 0.52, 20.03], [-6.49, 3.75, 7.05], [-4.33, 5.0, 8.55], [-6.49, 6.25, 10.87], [-4.33, 7.5, 12.36], [-4.33, 5.0, 14.62], [-6.47, 6.26, 16.19], [-6.55, 3.77, 18.13], [-4.94, 5.36, 20.03], [-8.66, -7.49, 7.05], [-8.66, 5.0, 8.55], [-8.65, -5.0, 10.87], [-6.49, -3.75, 12.36], [-8.66, 5.0, 14.62], [-8.65, -5.04, 16.16], [-2.15, 11.18, 18.12], [-8.68, 4.88, 19.9], [-2.16, 3.75, 7.05], [-8.66, -2.49, 8.55], [-2.16, 6.25, 10.87], [-8.66, 0.0, 12.36], [-8.66, -2.5, 14.62], [-2.15, 6.28, 16.15], [-2.18, 3.73, 20.0], [-8.06, -2.19, 20.02], [-4.33, 7.5, 7.05], [-2.16, 8.75, 8.55], [-2.16, -1.25, 10.87], [-2.16, 11.25, 12.36], [-2.16, 8.75, 14.62], [-2.2, -1.22, 16.19], [-4.31, 7.55, 18.26], [-2.1, 8.8, 19.91], [-1.99, 5.57, 33.31], [-3.66, 4.8, 31.13], [-3.5, 6.63, 30.0], [-2.0, 5.57, 28.88], [-3.67, 4.8, 26.67], [-2.01, 5.59, 24.49], [-3.5, 6.63, 23.29], [-3.62, 4.75, 22.3], [-3.82, 2.97, 33.31], [-5.5, 2.2, 31.13], [-5.33, 4.03, 30.0], [-3.83, 2.97, 28.88], [-5.5, 2.2, 26.67], [-3.85, 2.96, 24.49], [-5.34, 4.04, 23.34], [-5.5, 2.24, 22.27], [-0.66, 2.68, 33.31], [-2.33, 1.92, 31.13], [-2.17, 3.74, 30.0], [-0.67, 2.68, 28.88], [-2.33, 1.91, 26.67], [-0.65, 2.68, 24.49], [-2.17, 3.74, 23.46], [-2.32, 1.98, 22.3], [-5.66, 0.38, 33.31], [-7.33, -0.39, 31.13], [-7.16, 1.43, 30.0], [-5.66, 0.38, 28.88], [-7.33, -0.39, 26.67], [-5.67, 0.35, 24.41], [-7.17, 1.45, 23.32], [-7.36, -0.38, 22.22], [-2.49, 0.09, 33.31], [-4.16, -0.68, 31.13], [-4.0, 1.15, 30.0], [-2.5, 0.09, 28.88], [-4.16, -0.68, 26.67], [-2.52, 0.06, 24.43], [-4.0, 1.15, 23.29], [-4.14, -0.65, 22.15], [-10.15, 3.55, 33.31], [-3.16, 10.28, 31.13], [-0.83, 0.86, 30.0], [-10.16, 3.55, 28.88], [-3.17, 10.28, 26.67], [-10.16, 3.54, 24.44], [-0.85, 0.85, 23.34], [-3.15, 10.29, 22.22], [-7.49, -2.22, 33.31], [-9.16, -2.99, 31.13], [-8.99, -1.16, 30.0], [-7.49, -2.22, 28.88], [-9.16, -2.99, 26.67], [-7.47, -2.22, 24.43], [-8.99, -1.17, 23.34], [-9.23, -3.01, 22.3], [-4.32, -2.51, 33.31], [-6.0, -3.28, 31.13], [-5.83, -1.45, 30.0], [-4.33, -2.51, 28.88], [-6.0, -3.28, 26.67], [-4.34, -2.51, 24.36], [-5.83, -1.45, 23.22], [-6.04, -3.27, 22.15], [-3.32, 8.45, 33.31], [-5.0, 7.68, 31.13], [-2.67, -1.74, 30.0], [-3.33, 8.45, 28.88], [-5.0, 7.68, 26.67], [-3.36, 8.46, 24.4], [-2.67, -1.74, 23.23], [-4.99, 7.65, 22.15], [-8.82, 0.67, 33.31], [-1.83, 7.4, 31.13], [-10.33, 1.72, 30.0], [-8.83, 0.66, 28.88], [-1.83, 7.39, 26.67], [-8.82, 0.67, 24.44], [-10.31, 1.72, 23.32], [-1.81, 7.38, 22.26], [-6.16, -5.1, 33.31], [-7.83, -5.87, 31.13], [-7.66, -4.05, 30.0], [-6.16, -5.1, 28.88], [-7.83, -5.87, 26.67], [-6.15, -5.09, 24.41], [-7.67, -4.05, 23.29], [-7.86, -5.89, 22.27], [-5.16, 5.86, 33.31], [-6.83, 5.09, 31.13], [-6.66, 6.91, 30.0], [-5.16, 5.86, 28.88], [-6.83, 5.09, 26.67], [-5.18, 5.88, 24.42], [-6.67, 6.91, 23.23], [-6.83, 5.06, 22.21], [-6.99, 3.26, 33.31], [-8.66, 2.49, 31.13], [-8.49, 4.32, 30.0], [-7.0, 3.26, 28.88], [-8.66, 2.49, 26.67], [-7.01, 3.27, 24.44], [-8.51, 4.31, 23.32], [-8.66, 2.5, 22.19]], "largest_force_eV_per_A": 0.044}, "notes_on_the_results": {"warnings": ["Sb has few states at its Fermi level, which its faces, strain or doping can therefore move, and it's calculated without spin–orbit coupling.", "The joined cell has rearranged, moving an atom of Sb in Sb by 1.6 Å, and another search could end elsewhere."]}, "run_times": ["structure search with the learned potential PET-MAD and D3 (160 atoms): 126 s on 16 vCPUs (Intel Xeon).", "r²SCAN+rVV10 relaxation of a slab in our DFT code, 5 runs (56 to 160 atoms): 30 to 412 s each on 16 vCPUs (AMD EPYC, Intel Xeon).", "r²SCAN+rVV10 single point of a slab in our DFT code, 2 runs (160 atoms): 702 to 781 s each on 60 vCPUs (Intel Xeon).", "r²SCAN+rVV10 single point of a slab in our DFT code, 3 runs (56 to 104 atoms): 101 to 263 s each on 16 vCPUs (AMD EPYC)."]}